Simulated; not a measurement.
{"formula": "Lu3SCl7", "space_group": "P3m1", "property": "Bader charges", "method": {"name": "r²SCAN+rVV10, with Bader's analysis of the density", "program": "our DFT code", "known_error": "In our tests on over 100 crystals, our DFT code's and VASP's mean charges of an element differed by 0.01 e in the median, and by about 0.3 e at most, in perchlorates, where our DFT code's match a calculation with all the electrons."}, "notes": ["A Bader charge is not an oxidation state: in a salt it's usually smaller, and in an alloy it also counts how the atoms share the space.", "Our own script averages the atoms' charges, and gives any maximum of the density on a bond between two like atoms of a non-metal or metalloid to those atoms.", "The remaining notes are on the crystal's structure and ground state.", "The gap of a halide in r²SCAN+rVV10 is typically 25 to 35% too narrow, by our tests."], "values": {"mean_charges_e": {"Lu": 2.09, "S": -1.22, "Cl": -0.72}, "mean_basin_volumes_Å3": {"Lu": 13.4, "S": 32.3, "Cl": 32.0}}, "structure": {"cell": {"a": 7.649, "c": 5.896}, "sites": [["Lu", "3d", 0.1609, 0.8391, 0], ["S", "1a", 0, 0, 0.2411], ["Cl", "1b", "1/3", "2/3", 0.7459], ["Cl", "3d", 0.4927, 0.5073, 0.2304], ["Cl", "3d", 0.8379, 0.1621, 0.751]], "relaxed_in": "r²SCAN+rVV10", "starting_structure": "a calculated one, made by putting other elements into a structure from the Materials Project or the Crystallography Open Database and relaxing it with the learned potential PET-OMat"}, "ground_state": {"method": "r²SCAN+rVV10", "program": "our DFT code", "energy_above_hull_meV_per_atom": 36, "magnetic_order": "none"}, "run_times": {"this_property": ["Our DFT code, r²SCAN+rVV10 single point with Bader charges (11 atoms, 175 k-points): 70 s on 4 vCPUs (Intel Xeon)."]}}